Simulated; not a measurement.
{"formula": "Ti2Pt4Cu3", "space_group": "C2/m", "property": "electric field gradients and quadrupole couplings", "method": {"name": "r²SCAN", "program": "dft", "known_error": "These runs use's own PAW data, which differ from the ground state's."}, "notes": ["The gradients are for atoms at rest. Vzz is the tensor's principal value of largest size. A coupling is the size of eQVzz/h, for the isotope's tabulated quadrupole moment Q (Stone, IAEA, INDC(NDS)-0833, 2021). A site's number counts its element's sites in the structure's order.", "Spin–orbit coupling is left out, which can move the gradients at and beside Pt. In our tests it moved some heavy elements' by next to nothing, and Bi's in Bi₂Se₃ by over half.", "At Ti, Cu1 and Cu2, a coarser mesh of k-points may change the gradient by up to a quarter, or by 0.04 × 10²¹ V/m² where it is small."], "values": {"sites": {"Ti": {"Vzz_1e21_V_per_m2": 2.82, "asymmetry": 0.47, "isotope": "49Ti", "quadrupole_coupling_size_MHz": 16.9, "highest_NQR_line_MHz": 3.53}, "Pt1": {"Vzz_1e21_V_per_m2": -8.74, "asymmetry": 0.77, "Vzz_axis": "at 86° to its shortest bond (to Ti)"}, "Pt2": {"Vzz_1e21_V_per_m2": 12.0, "asymmetry": 0.44, "Vzz_axis": "at 46° to its shortest bond (to Cu)"}, "Cu1": {"Vzz_1e21_V_per_m2": -3.33, "asymmetry": 0.5, "isotope": "63Cu", "quadrupole_coupling_size_MHz": 17.7, "highest_NQR_line_MHz": 9.23}, "Cu2": {"Vzz_1e21_V_per_m2": 2.19, "asymmetry": 0.55, "isotope": "63Cu", "quadrupole_coupling_size_MHz": 11.7, "highest_NQR_line_MHz": 6.12}}}, "structure": {"cell": {"a": 8.403, "b": 3.878, "c": 8.048, "beta": 106.08}, "sites": [["Ti", "4i", 0.3288, 0, 0.7741], ["Pt", "4i", 0.0126, 0, 0.3337], ["Pt", "4i", 0.3356, 0, 0.112], ["Cu", "2a", 0, 0, 0], ["Cu", "4i", 0.3386, 0, 0.4507]], "relaxed_in": "r²SCAN", "starting_structure": "a calculated one from the Alexandria database"}, "ground_state": {"method": "r²SCAN", "program": "dft", "energy_above_hull_meV_per_atom": 58, "magnetic_order": "none"}, "notes_on_the_results": {"notes": ["By Löwdin's projections in the DFT code, Pt1's d orbitals hold 9.03 electrons, and dxy + dx²−y² − (dxz + dyz)/2 − dz² is −0.02, with z along the axis of Vzz; Pt2's d orbitals hold 9.00 electrons, and dxy + dx²−y² − (dxz + dyz)/2 − dz² is −0.03, with z along the axis of Vzz. These counts move charge from anions to cations, so they compare only between sites with like neighbours, and to about 0.03 electron. A positive imbalance makes Vzz more positive, but uneven p orbitals, which aren't counted, often outweigh it.", "The gradient at Pt1 and Pt2 is what is left of large parts that cancel.", "We haven't compared a gradient at Pt1 and Pt2 with measurement, so the known error doesn't cover it."]}, "run_times": {"this_property": ["r²SCAN single point with electric field gradients (9 atoms, 3,456 k-points): 62 s on 16 vCPUs (Intel Xeon).", "r²SCAN single point with electric field gradients on a coarser k-mesh as a check (9 atoms, 1,536 k-points): 78 s on 4 vCPUs (Intel Xeon).", "r²SCAN single point (9 atoms, 768 k-points): 22 s on 16 vCPUs (AMD EPYC).", "Together these used 28 vCPU-minutes."]}}